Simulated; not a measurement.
{"title": "C₂H₅* + H* → C₂H₆(g), at two bonded surface atoms (Ga–C₂H₅ and Sb–H) on GaSb(110)", "sort": "recombinative desorption", "process": "epitaxy on GaSb from the vapour, or its doping, pretreatment or contamination", "equation": "C₂H₅* + H* → C₂H₆(g)", "surface": "GaSb(110): unreconstructed, and the face of cleavage rather than the usual one of growth. It is clean but for the reacting site. The site is two bonded surface atoms (Ga and Sb), of which the first bears C₂H₅ and the second H. In the equation, * marks a group on the surface.", "series": [{"series": "recombinative desorption, as the reaction changes (crystal: GaSb; face: (110); cover of the other sites: none; site: two bonded surface atoms)", "what_changes": "the reaction", "here": "C₂H₅* + H* → C₂H₆(g), at two bonded surface atoms (Ga–C₂H₅ and Sb–H)"}, {"series": "recombinative desorption, as the crystal changes (reaction: C₂H₅* + H* → C₂H₆(g); face: (110); cover of the other sites: none; site: two bonded surface atoms)", "what_changes": "the crystal", "here": "GaSb, at two bonded surface atoms (Ga–C₂H₅ and Sb–H)"}, {"series": "recombinative desorption, as the site changes (reaction: C₂H₅* + H* → C₂H₆(g); crystal: GaSb; face: (110); cover of the other sites: none)", "what_changes": "the site", "here": "at two bonded surface atoms (Ga–C₂H₅ and Sb–H)"}], "method": {"slab": "The slab has 5 atomic layers, and was built at the bulk's r²SCAN+rVV10 lattice constants. Its lowest layer is held, as is the underside's ending of H. The top's reconstruction and cover were chosen, and weren't tested against others. For this record DFT relaxed all but the 24 held atoms of the slab's 80 (Ga₃₀Sb₃₀C₂H₁₈), in a periodic cell of 12.95 by 12.21 Å at 90° (1.58 nm²) that is 27.5 Å high.", "dft": "Plane-wave PAW DFT in our DFT code, with a cutoff of 510 eV (around which the plane waves fade out), a 2×2 mesh of k-points shifted from Γ by 0.5 and 0.5 of a step, Gaussian smearing of 0.02 eV and a dipole correction. Each gas is one molecule in a box, at the same cutoff. Structures were converged on r²SCAN+rVV10's own forces, to 0.03 eV/Å unless a doubt says otherwise, by our optimiser, in which a learned potential only chooses the next point. Each energy is then a single point with a search for lower electronic states, magnetic ones included. The values in HSE06-D3(BJ), rev-vdW-DF2, RPBE and ωB97M-V are such single points on r²SCAN+rVV10's structures, and not those methods' own minima or saddles. RPBE has no dispersion term, so can put a state that dispersion binds, as it does a large adsorbed molecule, far too high.", "search": "Paths were searched with the potential PET-MAD (PET-MAD-S 1.6, learned from r²SCAN without spin), with D3(BJ) added. From 1 choice of reacting atoms it relaxed 112 poses with the bonds half made, tried to climb from 16 of them to saddles, and drove the bonds from 10 other starts, and found 5 paths, repeats included. 3 of the lowest paths were then tried in DFT. The record gives one that runs downhill from the gas if there is one, and otherwise the lowest, preferring those without side reactions. Each saddle has a negative curvature in DFT, and was followed down on both sides. A lower path, or another reaction altogether, may exist.", "zero_point_terms": "They are harmonic, from the vibrations of 14 atoms at and around the reacting bonds, with all the others held. Each is for r²SCAN+rVV10's own states, and needn't suit a method whose value is between others.", "warnings": "The optimiser's points go through the program's interface for dynamics, which can warn of a trajectory's energy whenever the search jumps to an unrelated structure. A real change of electronic state at a given structure shows against its single point, and is then listed as a doubt."}, "known_errors": ["This sort of step missed our check against measurements. Against 6 measured barriers to the desorption of H₂ from Si, Ge and diamond, and of HCl and HBr from Ge, with zero-point terms added and the lowest of our mechanisms for each, r²SCAN+rVV10 was off by 0.33 eV on average (15% of their mean size), and too high in 4. On the same structures the error was 0.34 eV (15%) in HSE06-D3(BJ), 0.43 eV (19%) in rev-vdW-DF2, 0.49 eV (21%) in RPBE. Of 8 differences over 0.3 eV between those cases, r²SCAN+rVV10 had the right sign in 8, and was off by 0.63 eV (39%) on average. Most of the references rest on desorption peaks with an assumed prefactor, and are uncertain by about 15%. The largest misses, on diamond, are each for one mechanism. ", "In 94 random steps of this kind, a second search with two to four times the tries found a path more than 0.1 eV lower, or one with no barrier, in 6, where barriers averaged 1.0 eV. Six slower ones hadn't ended, and neither search can find a mechanism that wasn't among its routes.", "On our structures, mostly of non-metals, VASP's single points repeated 133 of r²SCAN+rVV10's barriers to 0.008 eV on average (1% of their mean size), and 159 reaction energies to 0.012 eV (1%). A finer k-mesh moved such values by under 0.01 eV on average (under 1%), and by 0.17 eV at most.", "Energies are electronic ones, extrapolated to no smearing, with no zero-point, thermal or entropy terms and no spin–orbit coupling. They hold for this slab and coverage, and the slab's size wasn't varied for this case."], "reacting_bonds": {"site_and_mechanism": "the two groups join and leave", "bonds_to_form": ["C74–H73"], "bonds_to_break": ["Ga8–C74", "Sb4–H73"]}, "outcome": "One saddle was found on the path.", "values": [{"quantity": "barrier", "definition": "The energy of the saddle less that of the surface before the step. The path itself starts 0.33 eV above the latter, and no barrier between those two was calculated.", "eV": {"r²SCAN+rVV10": 1.26, "HSE06-D3(BJ)": 1.36, "rev-vdW-DF2": 1.18, "RPBE": 1.24, "ωB97M-V": 1.56}, "agreement": "The slab's 4 methods with dispersion span 0.38 eV, or 30% of r²SCAN+rVV10's value.", "zero_point_term_to_add_eV": {"r²SCAN+rVV10": -0.04}}, {"quantity": "reverse barrier", "definition": "The energy of the saddle less that of the path's end.", "eV": {"r²SCAN+rVV10": 1.84, "HSE06-D3(BJ)": 1.92, "rev-vdW-DF2": 1.83, "RPBE": 1.99, "ωB97M-V": 2.1}, "agreement": "The slab's 4 methods with dispersion span 0.27 eV, or 15% of r²SCAN+rVV10's value.", "zero_point_term_to_add_eV": {"r²SCAN+rVV10": -0.15}}, {"quantity": "reaction energy", "definition": "The energy of the products apart less that of the surface before the step. It's negative where the step releases energy. The surface after is the lowest of 2 relaxed forms.", "eV": {"r²SCAN+rVV10": -0.32, "HSE06-D3(BJ)": -0.24, "rev-vdW-DF2": -0.44, "RPBE": -0.92, "ωB97M-V": -0.23}, "agreement": "The slab's 4 methods with dispersion agree on the sign, and span 0.21 eV, or 66% of r²SCAN+rVV10's value. RPBE, without dispersion, has the same sign as r²SCAN+rVV10.", "zero_point_term_to_add_eV": {"r²SCAN+rVV10": 0.09}}, {"quantity": "reaction energy before anything leaves", "definition": "The energy of the path's end less that of the surface before the step.", "eV": {"r²SCAN+rVV10": -0.57, "HSE06-D3(BJ)": -0.56, "rev-vdW-DF2": -0.65, "RPBE": -0.75, "ωB97M-V": -0.54}, "agreement": "The slab's 4 methods with dispersion agree on the sign, and span 0.11 eV, or 19% of r²SCAN+rVV10's value. RPBE, without dispersion, has the same sign as r²SCAN+rVV10.", "zero_point_term_to_add_eV": {"r²SCAN+rVV10": 0.11}}, {"quantity": "desorption energy of what leaves", "definition": "The energy of the products apart less that of the path's end. It includes the surface's relaxation afterwards, and no barrier to it was searched for.", "eV": {"r²SCAN+rVV10": 0.25, "HSE06-D3(BJ)": 0.32, "rev-vdW-DF2": 0.2, "RPBE": -0.17, "ωB97M-V": 0.31}, "agreement": "The slab's 4 methods with dispersion agree on the sign, and span 0.12 eV, or 48% of r²SCAN+rVV10's value. RPBE, without dispersion, has the opposite sign to r²SCAN+rVV10.", "zero_point_term_to_add_eV": {"r²SCAN+rVV10": -0.02}}], "rate_constants": {"about": "log₁₀ of rates in s⁻¹ over one saddle at one site, by harmonic transition-state theory. Each takes its method's energies, and r²SCAN+rVV10's quantum vibrations of the atoms that the zero-point terms cover, with those under 50 cm⁻¹ raised to that. The spread is that of the methods with dispersion. It isn't the whole error, since tunnelling, other paths, anharmonic motion and the other atoms' entropy are left out. None is given where a barrier is too low for the theory, or from a molecule that the method binds by under 3kT. They haven't been checked against measurements, and aren't rates of growth or etching.", "tables": [{"of": "From the surface before the step over the saddle.", "rates": [{"celsius": 400, "log10_per_second": {"r²SCAN+rVV10": 3.6, "HSE06-D3(BJ)": 2.8, "rev-vdW-DF2": 4.2, "RPBE": 3.7, "ωB97M-V": 1.3}, "spread_in_decades": 2.9}, {"celsius": 550, "log10_per_second": {"r²SCAN+rVV10": 5.3, "HSE06-D3(BJ)": 4.7, "rev-vdW-DF2": 5.7, "RPBE": 5.4, "ωB97M-V": 3.4}, "spread_in_decades": 2.3}, {"celsius": 700, "log10_per_second": {"r²SCAN+rVV10": 6.4, "HSE06-D3(BJ)": 5.9, "rev-vdW-DF2": 6.8, "RPBE": 6.5, "ωB97M-V": 4.9}, "spread_in_decades": 1.9}]}, {"of": "Backwards from the path's end over the saddle. The molecule can desorb instead, so this doesn't rank gases by how readily they react.", "rates": [{"celsius": 400, "log10_per_second": {"r²SCAN+rVV10": -1.1, "HSE06-D3(BJ)": -1.7, "rev-vdW-DF2": -1.0, "RPBE": null, "ωB97M-V": -3.1}, "spread_in_decades": 2.1}, {"celsius": 550, "log10_per_second": {"r²SCAN+rVV10": 1.2, "HSE06-D3(BJ)": 0.7, "rev-vdW-DF2": null, "RPBE": null, "ωB97M-V": -0.4}}, {"celsius": 700, "log10_per_second": {"r²SCAN+rVV10": null, "HSE06-D3(BJ)": 2.4, "rev-vdW-DF2": null, "RPBE": null, "ωB97M-V": 1.5}}]}]}, "states": {"about": "All of these are r²SCAN+rVV10's, unless a key names another method. An atom's number is its place in the cell, and a bonded neighbour is any atom within about 1.3 times the sum of the covalent radii, which at a saddle can be a mere contact. Energies count from the surface before the step, with any arriving gas far away. An imaginary wavenumber is from DFT's curvature along a direction that the optimiser's model gave, so its size is a lower limit. A slab's gap and edges are those of the whole thin slab at its k-points, surface states and underside included, so they aren't the material's own. Those points omit Γ, so they can overstate even the slab's gap, and serve only to compare states. Where a molecule has no bound empty level, its LUMO is a state of its box. The dipole is the whole cell's, and is positive where its positive end is on top.", "in_order": [{"state": "the surface before the step", "is": "a minimum", "energy_eV": 0.0, "lengths_Å": {"C74–H73": 4.39, "Ga8–C74": 1.98, "Sb4–H73": 1.71}, "bonded_neighbours_Å": {"Sb4": "H73 1.71, Ga7 2.64, Ga16 2.66, Ga8 2.76", "Ga8": "C74 1.98, Sb5 2.65, Sb20 2.66, Sb4 2.76", "H73": "Sb4 1.71", "C74": "H80 1.09, H79 1.09, C75 1.52, Ga8 1.98"}, "bader_charges_e": {"Sb4": 0.01, "Ga8": 0.67, "H73": -0.29, "C74": -0.33}, "gap_eV": {"r²SCAN+rVV10": 1.37, "HSE06-D3(BJ)": 1.72}, "band_edges_from_the_vacuum_eV": {"r²SCAN+rVV10": {"highest_filled": -4.96, "lowest_empty": -3.59}, "HSE06-D3(BJ)": {"highest_filled": -5.11, "lowest_empty": -3.39}}, "dipole_e_Å": 0.11}, {"state": "the path's start", "is": "a minimum", "energy_eV": 0.33, "lengths_Å": {"C74–H73": 3.03, "Ga8–C74": 1.98, "Sb4–H73": 1.77}, "other_bonds_since_the_reactants": "Ga8–H73 formed, and Sb4–Ga8 parted"}, {"state": "the saddle", "is": "a saddle", "energy_eV": 1.26, "lengths_Å": {"C74–H73": 1.64, "Ga8–C74": 2.17, "Sb4–H73": 2.05}, "angles_deg": {"Ga8–C74–H73": 50, "Sb4–H73–C74": 163}, "imaginary_wavenumber_per_cm": 1061, "bonded_neighbours_Å": {"Sb4": "H73 2.05, Ga7 2.63, Ga16 2.66, Ga8 3.00", "Ga8": "H73 1.69, C74 2.17, Sb20 2.60, Sb5 2.60, Sb4 3.00", "H73": "Ga8 1.69, Sb4 2.05", "C74": "H80 1.09, H79 1.10, C75 1.52, Ga8 2.17"}, "bader_charges_e": {"Sb4": -0.21, "Ga8": 0.58, "H73": -0.12, "C74": -0.31}, "gap_eV": {"r²SCAN+rVV10": 1.38, "HSE06-D3(BJ)": 1.73}, "dipole_e_Å": 0.17}, {"state": "the path's end", "is": "a minimum", "energy_eV": -0.57, "lengths_Å": {"C74–H73": 1.1, "Ga8–C74": 3.24, "Sb4–H73": 3.52}, "bonded_neighbours_Å": {"Sb4": "Ga7 2.63, Ga8 2.63, Ga16 2.67", "Ga8": "Sb20 2.61, Sb4 2.63, Sb5 2.63", "H73": "C74 1.10", "C74": "H80 1.09, H73 1.10, H79 1.10, C75 1.52"}, "bader_charges_e": {"Sb4": -0.29, "Ga8": 0.36, "H73": -0.03, "C74": 0.03}, "gap_eV": {"r²SCAN+rVV10": 1.35, "HSE06-D3(BJ)": 1.7}, "dipole_e_Å": 0.12}, {"state": "the surface after the step", "is": "a minimum", "bonded_neighbours_Å": {"Sb4": "Ga7 2.63, Ga8 2.63, Ga16 2.67", "Ga8": "Sb20 2.61, Sb5 2.63, Sb4 2.63"}, "bader_charges_e": {"Sb4": -0.29, "Ga8": 0.33}, "gap_eV": {"r²SCAN+rVV10": 1.35, "HSE06-D3(BJ)": 1.69}, "band_edges_from_the_vacuum_eV": {"r²SCAN+rVV10": {"highest_filled": -5.06, "lowest_empty": -3.72}, "HSE06-D3(BJ)": {"highest_filled": -5.2, "lowest_empty": -3.51}}, "dipole_e_Å": 0.03}, {"state": "the leaving gas", "is": "a molecule of C₂H₆", "lengths_Å": {"C74–H73": 1.09}, "bonded_neighbours_Å": {"H73": "C74 1.09", "C74": "H79 1.09, H80 1.09, H73 1.09, C75 1.52"}, "bader_charges_e": {"H73": -0.02, "C74": 0.06}, "homo_lumo_gap_eV": {"r²SCAN+rVV10": 8.37, "HSE06-D3(BJ)": 8.78}}]}, "structures": {"about": "Positions in Å of the reacting groups and the atoms that hold them, with the vacuum along +z. The slab is periodic in its plane, so two bonded atoms may be printed a cell apart. The minima and saddles are r²SCAN+rVV10's.", "the path's start": "Sb4 2.06 4.24 16.22; Sb5 6.45 4.25 16.31; Ga7 -0.11 5.54 15.51; Ga8 4.71 6.21 16.10; Ga16 2.11 2.95 13.88; Sb20 4.37 7.56 13.85; H73 3.07 5.47 15.47; C74 4.17 7.11 17.77; C75 4.39 6.26 19.02; H76 4.07 6.79 19.92; H77 3.84 5.32 18.98; H78 5.45 6.01 19.15; H79 4.74 8.04 17.82; H80 3.12 7.40 17.67", "the saddle": "Sb4 2.13 4.21 16.31; Sb5 6.48 4.21 16.31; Ga7 -0.02 5.52 15.56; Ga8 4.57 5.90 15.80; Ga16 2.19 3.05 13.91; Sb20 4.30 7.54 13.81; H73 3.19 5.90 16.79; C74 4.08 7.01 17.60; C75 4.39 6.27 18.89; H76 4.25 6.92 19.76; H77 3.74 5.40 19.02; H78 5.42 5.92 18.90; H79 4.82 7.79 17.37; H80 3.11 7.52 17.63", "the path's end": "Sb4 2.16 4.28 16.29; Sb5 6.48 4.27 16.28; Ga7 0.00 5.56 15.53; Ga8 4.32 5.58 15.55; Ga16 2.16 3.00 13.94; Sb20 4.32 7.57 13.85; H73 3.39 7.26 17.67; C74 4.32 7.37 18.25; C75 4.44 6.31 19.33; H76 5.36 6.44 19.91; H77 3.60 6.36 20.03; H78 4.46 5.31 18.91; H79 5.17 7.34 17.56; H80 4.30 8.38 18.66"}, "run_times": ["relaxations with the learned potential PET-MAD and D3(BJ) (80 atoms): 49 s on 8 vCPUs (AMD EPYC).", "search for the step's paths with the learned potential PET-MAD and D3(BJ) (80 atoms): 793 s on 16 vCPUs (Intel Xeon).", "r²SCAN+rVV10 relaxation in our DFT code, with the learned potential PET-MAD choosing the steps, 3 runs (72 to 80 atoms): 90 to 323 s each on 16 vCPUs (AMD EPYC, Intel Xeon).", "r²SCAN+rVV10 single point in our DFT code, with a search for lower electronic states, 7 runs (72 to 80 atoms): 207 to 683 s each on 16 vCPUs (AMD EPYC, AMD EPYC 9755, Intel Xeon).", "r²SCAN+rVV10 search for saddles and their ends in our DFT code, with the learned potential PET-MAD choosing the steps (80 atoms): 2,574 s on 16 vCPUs (Intel Xeon).", "r²SCAN+rVV10 relaxation of a molecule in our DFT code, with the learned potential PET-MAD choosing the steps (8 atoms): 20 s on 8 vCPUs (AMD EPYC).", "r²SCAN+rVV10 single point of a molecule in our DFT code, with a search for lower electronic states (8 atoms): 26 s on 8 vCPUs (AMD EPYC 9755).", "rev-vdW-DF2 single point of a molecule in our DFT code, with a search for lower electronic states (8 atoms): 24 s on 8 vCPUs (Intel Xeon).", "RPBE single point of a molecule in our DFT code, with a search for lower electronic states (8 atoms): 12 s on 8 vCPUs (Intel Xeon).", "HSE06-D3(BJ) single point of a molecule in our DFT code, with a search for lower electronic states (8 atoms): 25 s on 8 vCPUs (Intel Xeon).", "ωB97M-V single point of a molecule in our DFT code, with a search for lower electronic states (8 atoms): 65 s on 8 vCPUs (Intel Xeon).", "rev-vdW-DF2 single point in our DFT code, with a search for lower electronic states (80 atoms): 180 s on 16 vCPUs (AMD EPYC 9755).", "RPBE single point in our DFT code, with a search for lower electronic states (80 atoms): 173 s on 16 vCPUs (Intel Xeon).", "HSE06-D3(BJ) single point in our DFT code, with a search for lower electronic states (80 atoms): 27 s on one H100.", "ωB97M-V single point in our DFT code, with a search for lower electronic states (80 atoms): 88 s on one H100.", "rev-vdW-DF2 single points on 3 structures in our DFT code, with a search for lower electronic states (80 atoms): 289 s on 16 vCPUs (AMD EPYC).", "RPBE single points on 3 structures in our DFT code, with a search for lower electronic states (80 atoms): 446 s on 16 vCPUs (AMD EPYC 9755).", "HSE06-D3(BJ) single points on 3 structures in our DFT code, with a search for lower electronic states (80 atoms): 76 s on one H100.", "ωB97M-V single points on 3 structures in our DFT code, with a search for lower electronic states (80 atoms): 245 s on one H100.", "r²SCAN+rVV10 force constants by finite differences in our DFT code, 4 runs (72 to 80 atoms): 1,314 to 2,875 s each on 16 vCPUs (AMD EPYC, AMD EPYC 9755, Intel Xeon, Intel Xeon 6975P-C).", "r²SCAN+rVV10 force constants by finite differences in our DFT code (8 atoms): 108 s on 8 vCPUs (AMD EPYC)."]}